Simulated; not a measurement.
{"formula": "CaY2Mg2", "space_group": "Cmcm", "property": "relaxed structure and formation energy", "method": {"name": "r²SCAN", "program": "dft", "known_error": "On alloys and other crystals with few anions or none in our tests, it missed measured formation enthalpies by 0.05 eV per atom and volumes by 1.5% on average. Its competing phases and elements may have used any of our builds. Put on one zero, their energies agreed within 0.13 meV per atom in nine of ten, but about one magnetic run in fifty ended in another state."}, "notes": ["A learned potential took the relaxation's first steps, and DFT finished it. No distortion of lower symmetry was looked for, except any that an order of spins or orbitals brings, so the crystal may be unstable against one.", "The hull is built from a list of measured and predicted phases of these elements, in the same method. Most of those were relaxed by a learned potential and then loosely by DFT, which in a few left the potential's cell as it was.", "In our tests the cohesive energies of 22 transition metals missed by 0.4 eV per atom on average, and a compound carries its elements' errors in proportion.", "The states at the Fermi level are averaged over about 0.1 eV.", "A label such as Y1 counts that element's sites, in the structure's order.", "The formation energy is relative to fcc Ca, hcp Y (ferromagnetic in r²SCAN, unlike the real metal; the moments lower that metal by about 40 meV per Y atom) and hcp Mg.", "Our list of phases has no other structure of this formula, so none was compared."], "caution": "Some of these results are doubtful; see the notes after them.", "values": {"formation_energy_eV_per_atom": -0.046, "energy_above_hull_meV_per_atom": 44, "cohesive_energy_eV_per_atom": 2.79, "band_gap_eV": 0.0, "states_at_fermi_level_per_eV_per_atom": 0.83, "unenhanced_sommerfeld_coefficient_mJ_per_K2_per_mol_of_atoms": 1.95, "density_g_per_cm3": 2.93, "volume_Å3_per_atom": 30.16, "magnetic_order": "antiferromagnetic", "kind_of_order_is_decided_in_this_method": true, "net_moment_μB_per_formula_unit": 0.0, "dimensions_of_bonding": 3, "is_polar": false, "nearest_neighbours_Å": {"Y–Mg": 3.3, "Ca–Mg": 3.38}, "neighbours": {"Ca": "6 Mg (4 at 3.38 and 2 at 3.43 Å), 4 Y (2 at 3.70 and 2 at 3.81 Å) and 2 Ca at 3.77 Å", "Y1": "2 Mg at 3.30 Å, 6 Y (4 at 3.48 and 2 at 3.77 Å) and 4 Ca (2 at 3.70 and 2 at 3.81 Å) [anticuboctahedron]", "Y2": "8 Mg (2 at 3.30, 2 at 3.32 and 4 at 3.37 Å) and 4 Y (2 at 3.77 and 2 at 3.79 Å)", "Mg1": "4 Y (2 at 3.30 and 2 at 3.32 Å) and 4 Ca at 3.38 Å", "Mg2": "6 Y (2 at 3.30 and 4 at 3.37 Å) and 2 Ca at 3.43 Å"}, "shortest_distances_of_other_pairs_Å": {"Mg–Mg": 3.77}, "lowest_mixture_of_other_formulas": [{"formula": "YMg", "space_group": "Pm-3m", "share_of_atoms": 0.8, "formation_energy_eV_per_atom": -0.112, "structure_is_from": "the Materials Project"}, {"formula": "Ca", "share_of_atoms": 0.2}], "energy_above_that_mixture_meV_per_atom": 44}, "structure": {"cell": {"a": 3.769, "b": 28.656, "c": 5.586}, "sites": [["Ca", "4c", 0, 0.1498, 0.25], ["Y", "4c", 0, 0.7655, 0.25], ["Y", "4c", 0, 0.9554, 0.25], ["Mg", "4c", 0, 0.3602, 0.25], ["Mg", "4c", 0, 0.5498, 0.25]], "relaxed_in": "r²SCAN", "before_relaxation": {"source": "a calculated one from the Alexandria database", "space_group": "Cmcm", "cell": {"a": 3.769, "b": 28.515, "c": 5.557}, "sites": [["Ca", "4c", 0, 0.1501, 0.25], ["Y", "4c", 0, 0.765, 0.25], ["Y", "4c", 0, 0.9562, 0.25], ["Mg", "4c", 0, 0.3607, 0.25], ["Mg", "4c", 0, 0.5506, 0.25]]}}, "notes_on_the_results": {"notes": ["DFT often gives a metal weak moments that the real one lacks, so this one's may not be real.", "In its magnetic order, a distortion strains the crystal by up to 0.2% and shifts atoms by up to 0.01 Å, which is averaged out in the structure that is given."]}, "run_times": {"relaxation_and_ground_state": ["The learned potential PET-MAD, first guess at the structure, which DFT may not use (10 atoms): 12 s on 4 vCPUs (AMD EPYC).", "r²SCAN single point, 5 runs (10 atoms): from 14 s (120 k-points, light settings) to 57 s (120 k-points, spin-polarised, light settings) on 4 vCPUs (AMD EPYC), summing to 2.6 min.", "r²SCAN single point, 10 runs (spin-polarised): from 13 s (10 atoms, 200 k-points, light settings) to 78 s (20 atoms, 100 k-points, light settings) on 16 vCPUs (AMD EPYC), summing to 5.0 min.", "r²SCAN relaxation, 4 runs (spin-polarised): from 22 s (10 atoms, 160 k-points, 4 steps) to 2.6 min (20 atoms, 225 k-points, 4 steps) on 16 vCPUs (AMD EPYC), summing to 5.5 min.", "r²SCAN single point with band energies (20 atoms, 225 k-points, bands at 130 k-points, spin-polarised): 91 s on 16 vCPUs (AMD EPYC).", "Together these used 3.4 vCPU-hours."]}}